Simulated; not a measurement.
{"step": "CHNH2* → CHNH* + H*", "face": "Mo₅Si₃(110)", "about": "Part of a network of reactions for the thermal atomic layer deposition of Mo5Si3 on itself. The slab was cut from the crystal at rev-vdW-DF2's lattice (a = 9.661, c = 4.905 Å), and is 6.8 Å thick, with its lowest 39% of atoms held and Si outermost. In rev-vdW-DF2 it had the lowest surface energy of 18 endings of 3 low-index faces that aren't polar, each in its smallest cell, at chemical potentials midway between those of the film's equilibria with its two neighbouring solids. In rev-vdW-DF2's tests of this slab with Cl, CO and an adatom, a finer k-mesh than the energies' moved an energy of adsorption by up to 0.01 eV (0.7%), a wider cell (where the site was the same) by 0.010 eV (0.5%), and more held layers by 0.11 eV (5.8%), where the percentages are of those energies' mean size.", "method": "Plane-wave PAW DFT in our DFT code. rev-vdW-DF2 made the structures and vibrations, from starts that learned potentials proposed, and r²SCAN+rVV10, optB88-vdW and RPBE are single points on those structures. optB88-vdW is close kin to rev-vdW-DF2, so their agreement shows little, and RPBE has no dispersion, so it binds large fragments too weakly. A star marks what is adsorbed. Each fragment is alone in its cell on a clean face, where a film that grows is crowded and rough. Energies are electronic, with no zero-point energy unless they say so. The slab is Mo30Si24, with its lowest 21 atoms held, in a cell of 1.01 nm² by 22.5 Å, with a dipole correction. Its k-mesh is 2×2 shifted for structures and 3×3 for energies, which are extrapolated from a Gaussian smearing of 0.2 eV. Each energy had a search for lower electronic states. rev-vdW-DF2's also tested for a magnet, and the other methods have spin only where it found one. Wavenumbers are with the slab held still, so by the reduced mass the stretch of a bond to one of its atoms is too low, by up to about half where that atom is much the lighter. Reactants and products are each at their lowest found, and apart, from runs that aren't among those timed here. Atoms count as bonded within 1.22 times the sum of their covalent radii plus 0.1 Å, and hollows of different stacking aren't told apart.", "search": "The learned potential PET-MAD began 18 scans and 40 guesses with the bonds half made, and refined the lowest, which it also tried at 24 other places. Another learned potential climbed from 32 copies of the lowest tops. DFT tried 4 of the lowest paths, and a lower one may exist. Moves between sites and conformers are taken to be faster than the step. One calculator jumped between all these structures, which is the likely cause of any warning on its trajectory's energy.", "known_errors": ["Against 15 barriers of small molecules on Ru, Rh, Ir and NiAl, derived from measurements (three are those of functionals that match molecular beams, one of them RPBE), the mean absolute error was 0.41 eV (46% of the mean size) in rev-vdW-DF2, 0.50 (55%) in r²SCAN+rVV10, 0.35 (39%) in optB88-vdW and 0.16 (18%) in RPBE. On average rev-vdW-DF2 put the 7 from the gas 0.56 eV (77%) too low, the 5 splittings on the surface 0.29 eV (31%) too low and the 3 recombinations 0.28 eV (22%) too high. In rev-vdW-DF2, 29 differences between them of over 0.2 eV (0.87 on average) were 58% off, and 86% had the right sign. So rev-vdW-DF2 missed our pass mark (0.2 eV and 25%, with differences under 50% off and 85% right in sign). RPBE met it. Trends between faces are barely tested. No measured case had a halogen, a precursor or a large ligand, or was on Mo or a silicide.", "A random 162 steps were searched again on PET-MAD alone, about three times as hard and from another seed. In rev-vdW-DF2 its top was over 0.1 eV lower (about 14% of a typical barrier) in 24, and that much higher in 11. Only 10 of the lower ones were converged saddles that lead to the products, and those were at most 0.5 eV lower.", "As a test of the program alone, VASP made r²SCAN+rVV10 single points on the same structures for 1099 steps of smaller fragments without spin. Its barriers differed from our DFT code's by a mean 0.004 eV (0.6% of their mean size), and by at most 0.03."], "outcome": "The top is a saddle that was converged on DFT's forces, with a negative curvature along its mode. DFT relaxations from its two sides gave the structures before and after it. Those could stop at 0.05 eV/Å, so either may be a shelf and no true minimum.", "top_above_the_reactants_eV": {"rev-vdW-DF2": 1.23, "r²SCAN+rVV10": 1.4, "optB88-vdW": 1.24, "RPBE": 1.37, "range": "0.17 eV, 13% of their mean size (0.17 eV without RPBE)"}, "reaction_energy_eV": {"rev-vdW-DF2": -0.44, "r²SCAN+rVV10": -0.39, "optB88-vdW": -0.44, "RPBE": -0.25, "range": "0.19 eV, 50% of their mean size (0.05 eV without RPBE)", "signs": "agree"}, "rates": {"about": "By transition-state theory, at kT/h over the highest in free energy of the top and the two sides, with no tunnelling, diffusion or count of equivalent paths. Where two fragments meet, a constant is per site, and is to be multiplied by both coverages. The adsorbate's atoms vibrate harmonically on a rigid slab, with imaginary modes and those under 50 cm⁻¹ raised to that, which understates the entropy of what is loosely bound.", "°C": [200, 300, 400], "forward": {"rev-vdW-DF2_zero_point_change_to_the_top_eV": -0.24, "rev-vdW-DF2_prefactor_over_the_top_at_300_°C_per_s": "1.4e+13", "log10_rate_constant_per_s": {"rev-vdW-DF2": [2.5, 4.4, 5.8], "r²SCAN+rVV10": [0.7, 2.9, 4.5], "optB88-vdW": [2.3, 4.3, 5.7], "RPBE": [1.0, 3.2, 4.7], "range": [1.8, 1.5, 1.3], "range_without_RPBE": [1.8, 1.5, 1.3]}}, "backward": {"rev-vdW-DF2_zero_point_change_to_the_top_eV": -0.09, "rev-vdW-DF2_prefactor_over_the_top_at_300_°C_per_s": "1.9e+13", "log10_rate_constant_per_s": {"rev-vdW-DF2": [-3.6, -0.6, 1.5], "r²SCAN+rVV10": [-4.9, -1.7, 0.6], "optB88-vdW": [-3.7, -0.7, 1.4], "RPBE": [-3.1, -0.2, 1.9], "range": [1.8, 1.5, 1.3], "range_without_RPBE": [1.3, 1.1, 0.9]}}}, "in_rev-vdW-DF2": {"apart": {"CHNH2*": "C to 2 Si; N to 1 Mo", "CHNH*": "C to 1 Mo and 1 Si; N to 2 Mo", "H*": "H to 2 Mo"}, "along_the_path": {"before": {"eV_against_the_top_on_the_structures_mesh": -1.08, "parting_N3–H4_Å": 1.02, "bonded": "C to 2 Mo; N to 1 Mo"}, "top": {"eV_against_the_top_on_the_structures_mesh": 0.0, "parting_N3–H4_Å": 1.55, "bonded": "C to 2 Mo; N to 1 Mo; H to 1 Si"}, "after": {"eV_against_the_top_on_the_structures_mesh": -1.22, "parting_N3–H4_Å": 4.74, "bonded": "C to 2 Mo; N to 1 Mo; H to 2 Mo"}}, "at_the_top": {"bonds_to_the_slab_Å": {"C1–Mo(s)": [2.1, 2.36], "N3–Mo(s)": [2.21], "H4–Si(s)": [1.64]}, "own_bonds_Å": {"C1–H2": 1.1, "C1–N3": 1.35, "N3–H5": 1.03}, "bader_charge_e": -0.86, "bader_charges_e": {"C1": 0.05, "H2": 0.05, "N3": -1.1, "H4": -0.22, "H5": 0.36}, "work_function_eV": {"clean": 4.92, "with_it": 4.47}, "d_band_centre_of_the_bonded_atoms_when_clean_eV": -0.32, "largest_move_of_a_slab_atom_Å": 0.16, "wavenumbers_cm-1": "1073i 177 279 343 382 503 721 829 890 1038 1069 1231 1281 2935 3284", "structure_Å": "C1 0.00 0.00 0.82; H2 -0.74 0.45 1.51; N3 1.30 0.13 1.16; H4 2.01 -1.13 0.61; H5 1.53 0.66 2.01; Mo(s) 1.30 1.02 -0.87; Mo(s) -0.60 -1.02 -0.91; Si(s) 2.26 -1.82 -0.86"}}, "run_times": ["a search for a fragment's poses with the learned potential PET-MAD (59 atoms): 116 s on 16 vCPUs (Intel Xeon).", "a search for a step's saddles with the learned potential PET-MAD (59 atoms): 776 s on 16 vCPUs (AMD EPYC).", "rev-vdW-DF2 search for a saddle and its ends in our DFT code, with the learned potential PET-MAD choosing the steps, 2 runs (59 atoms): 318 to 1,146 s each on 16 vCPUs (AMD EPYC).", "rev-vdW-DF2 relaxation of a slab in our DFT code (54 atoms): 20 s on 16 vCPUs (AMD EPYC).", "rev-vdW-DF2 single point on a slab in our DFT code, with a search for lower electronic states, 3 runs (54 to 59 atoms): 14 to 150 s each on 16 vCPUs (AMD EPYC, Intel Xeon).", "r²SCAN+rVV10 single point on a slab in our DFT code, with a search for lower electronic states, 2 runs (54 to 59 atoms): 97 to 105 s each on 16 vCPUs (Intel Xeon).", "optB88-vdW single point on a slab in our DFT code, with a search for lower electronic states, 2 runs (54 to 59 atoms): 19 to 32 s each on 16 vCPUs (AMD EPYC).", "RPBE single point on a slab in our DFT code, with a search for lower electronic states, 2 runs (54 to 59 atoms): 16 to 26 s each on 16 vCPUs (AMD EPYC, Intel Xeon).", "searches for saddles and their ends with a learned potential, and not DFT (59 atoms): 21 s on one shared H100.", "rev-vdW-DF2 force constants of an adsorbate by finite differences in our DFT code (59 atoms): 367 s on 16 vCPUs (AMD EPYC)."]}